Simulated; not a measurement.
{"formula": "Y2TaPt4Ga3", "space_group": "P-4m2", "property": "plasma frequency and Fermi velocity", "method": {"name": "r²SCAN", "program": "The DFT code and BoltzTraP2 26.3.1", "known_error": "In our tests on 28 metals, its plasma frequencies missed the measured ones by 13% in the median and were mostly too high, most of all in the magnets Fe and FeSn, at 1.7 and 2.6 times the measured."}, "notes": ["BoltzTraP2 interpolated the bands from 276 irreducible k-points. The sums over the Fermi surface are at 300 K, without spin–orbit coupling. The plasma frequency is Drude's, unscreened. All electrons are taken to have one mean free path λ, which isn't calculated. Correlations that make electrons heavier are left out.", "These are the figures of the magnetic order that is given, and can change much with that order."], "caution": "The crystal's structure or ground state is in some doubt; see the notes after the results.", "values": {"plasma_frequency_eV": 2.71, "rms_fermi_velocity_1e5_m_per_s": 2.77, "resistivity_times_mean_free_path_1e-16_ohm_m2": 21.1, "lowest_plasma_frequency_eV": 1.69, "highest_plasma_frequency_eV": 3.1, "resistivity_times_mean_free_path_along_best_axis_1e-16_ohm_m2": 16.3, "resistivity_times_mean_free_path_along_worst_axis_1e-16_ohm_m2": 50.0, "spin_polarisation_of_current_percent": -3}, "structure": {"cell": {"a": 4.11, "c": 11.037}, "sites": [["Y", "2g", 0, 0.5, 0.2593], ["Ta", "1a", 0, 0, 0], ["Pt", "1c", 0.5, 0.5, 0.5], ["Pt", "1d", 0, 0, 0.5], ["Pt", "2g", 0, 0.5, 0.8569], ["Ga", "1b", 0.5, 0.5, 0], ["Ga", "2g", 0, 0.5, 0.634]], "relaxed_in": "r²SCAN", "starting_structure": "a calculated one from the Alexandria database"}, "ground_state": {"method": "r²SCAN", "program": "dft", "energy_above_hull_meV_per_atom": 81, "magnetic_order": "ferromagnetic", "kind_of_order_is_decided_in_this_method": false}, "notes_on_the_results": {"notes": ["The plasma frequency is 3.10 eV in the ab plane and 1.69 along c, with a root mean square of 2.71.", "The resistivity times λ is 16.3 × 10⁻¹⁶ Ω m² in the ab plane and 50.0 along c, with a harmonic mean of 21.1.", "The mean plasma frequency is 1.89 eV for the majority spin and 1.94 eV for the minority spin, which add in squares. In these sums the two spins have 0.36 and 0.33 states per eV and atom, with root-mean-square velocities of 2.66 and 2.88 × 10⁵ m/s. With one relaxation time, the current's spin polarisation is 3%, in favour of the minority spin.", "The remaining notes are on the crystal's structure and ground state.", "The magnetic order is undecided, since a rougher run with opposed spins, which are slight within the atomic spheres, ended near or below parallel spins and wasn't followed up. DFT often gives a metal weak moments that the real one lacks, so this one's may not be real.", "The moments vanish in a run with spin–orbit coupling, so the magnetic order that is given may exist only without it."]}, "run_times": {"this_property": ["r²SCAN single point with band energies, 5 runs (10 atoms, 432 k-points, spin-polarised): from 17 s (bands at 50 k-points) to 89 s (bands at 320 k-points) on 16 vCPUs, summing to 3.5 min.", "BoltzTraP2, band interpolation and Boltzmann transport, 3 runs (10 atoms, 19 bands): from 4 s (50 irreducible k-points) to 6 s (276 irreducible k-points) on 4 vCPUs (AMD EPYC), summing to 14 s.", "Together these used 56 vCPU-minutes."]}}